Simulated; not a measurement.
{"formula": "Tb3OsO7", "space_group": "Cmcm", "property": "dielectric response", "method": {"name": "r²SCAN finite displacements for the vibrations and the Born charges, by forces and Berry phases, and PBEsol+U (U = 2.5 eV on Os) perturbation theory for the electronic permittivity, at 0 K, in its magnetic order and averaged over that order's domains", "program": "our DFT code", "known_error": "In our tests on magnetic insulators, nearly all with a U, PBEsol's electronic permittivity on its own structures was typically 17% above the measured one (17 crystals, whose mean errors ran from 5 to 40%), and in CrN, where it stood in as it does here, both permittivities were about 35% above those of one measured film, but no tested crystal had 4f in the core or had a moment on a 4d or 5d metal."}, "notes": ["The indices and the reflectance, at normal incidence, hold well below the gap and above the vibrations, and the polarisability is by Clausius and Mossotti's relation. A single permittivity is a mean over directions, and the single index and the reflectance follow from the mean electronic permittivity. The principal indices are listed lowest first, and the birefringence is their spread.", "Tensors have x along a and y in the plane of a and b, and a Born tensor is that of the atom at its site's listed position, with a row for each direction of the field. An element's sites are numbered in the structure's order.", "The listed frequencies are harmonic, at Γ and transverse, with each degenerate set given once, and a negative one is imaginary. Stability away from Γ wasn't calculated.", "The values leave out spin–orbit coupling.", "The remaining notes are on the crystal's structure and ground state.", "Tb is calculated as trivalent, with its 4f electrons held in the core, so their moment and levels are left out. Its PAW file is pslibrary's, regenerated with an added f projector that was set by agreement with VASP.", "Tb's filled 4f level can really lie above the anions' bands, and narrow the gap greatly.", "With spin–orbit coupling a gap in r²SCAN is usually too narrow, so it needn't be nearer the real one than the gap without.", "The ground state's values with spin–orbit coupling are our DFT code's without it, plus the changes that VASP finds in r²SCAN, since our DFT code can't add it with our PAW files that hold 4f electrons in the core.", "The magnetic orders were compared without spin–orbit coupling, which is strong on Os, and can change which is lowest.", "r²SCAN can choose the wrong magnetic order, or give one to a crystal that really has none."], "caution": "Some of these results are doubtful; see the notes after them.", "values": {"static_permittivity": null, "electronic_permittivity": 5.93, "ionic_permittivity": null, "refractive_index": 2.43, "principal_refractive_indices": [2.363, 2.404, 2.535], "birefringence": 0.172, "reflectance_below_the_gap": 0.175, "electronic_polarisability_Å3_per_formula_unit": 21.1, "static_permittivity_tensor": null, "electronic_permittivity_tensor": [[5.58, 0, 0], [0, 5.78, 0], [0, 0, 6.43]], "born_charges_e": [{"site": "Tb1", "mean": 4.05, "tensor": [[3.37, 0, 0], [0, 4.36, -0.02], [0, 0.25, 4.42]]}, {"site": "Tb2", "mean": 4.19, "tensor": [[4.81, 0.12, 0], [-0.36, 3.88, 0], [0, 0, 3.87]]}, {"site": "Os", "mean": 6.2, "tensor": [[5.49, 0, 0], [0, 6.41, 0.03], [0, -1.18, 6.69]]}, {"site": "O1", "mean": -2.79, "tensor": [[-1.47, 0, 0], [0, -1.4, 0], [0, 0, -5.48]]}, {"site": "O2", "mean": -2.78, "tensor": [[-2.79, -0.13, 0], [0.15, -3.03, 0], [0, 0, -2.52]]}, {"site": "O3", "mean": -2.57, "tensor": [[-2.86, 1.21, -0.19], [1.2, -2.77, 0.12], [-0.39, 0.23, -2.08]]}], "infrared_active_frequencies_cm-1": [-43, -38, 83, 105, 114, 128, 137, 138, 168, 183, 184, 230, 272, 293, 297, 310, 334, 357, 361, 377, 386, 438, 457, 502, 508, 536, 594, 597, 693], "permittivity_that_each_adds": null, "other_optical_frequencies_cm-1": [86, 95, 95, 119, 124, 129, 140, 154, 174, 175, 189, 211, 227, 248, 314, 336, 341, 351, 357, 371, 385, 395, 399, 421, 469, 482, 524, 532, 550, 631, 678, 683, 735, 862], "highest_polar_longitudinal_frequency_cm-1": 769}, "structure": {"cell": {"a": 10.518, "b": 7.318, "c": 7.378}, "sites": [["Tb", "4a", 0, 0, 0], ["Tb", "8g", 0.2268, 0.2943, 0.25], ["Os", "4b", 0, 0.5, 0], ["O", "4c", 0, 0.4207, 0.25], ["O", "8g", 0.1329, 0.023, 0.25], ["O", "16h", 0.1274, 0.308, 0.5358]], "relaxed_in": "r²SCAN", "starting_structure": "a calculated one from the Materials Project"}, "ground_state": {"method": "r²SCAN", "program": "our DFT code", "energy_above_hull_meV_per_atom": 0, "magnetic_order_without_4f_moments": "antiferromagnetic"}, "notes_on_the_results": {"notes": ["Perturbation theory here doesn't take r²SCAN with spin, so the electronic permittivity is PBEsol+U's, on the same structure. HSE06 gave no electronic permittivity. One of its runs stopped before its end. So PBEsol stood in for HSE06, with a U of 2.5 eV on Os. In our tests PBEsol+U's value was 8 to 34% above HSE06's in seven magnets, and 81% in one with a narrow gap, so it doesn't compare well with another crystal's in HSE06.", "The static permittivity is too unsure to count as a result. A vibration at Γ is imaginary, at 43i cm⁻¹, so in r²SCAN the crystal would distort, unless zero-point motion or heat holds it. The ions' response holds only at a minimum. Moving the atoms along the vibration at 43i cm⁻¹ would lower the space group to Cmc2_1. From the electrons and the real vibrations alone, the static permittivity would be 20.3 along a, 23.5 along b and 19.3 along c, with a mean of 21.0. That leaves out a polar vibration that came out imaginary or at zero, so a real crystal's value may be far higher for a field along that vibration's dipole.", "The lowest optical vibration's kinetic energy is 94% Tb, and the highest one's 100% O.", "By site, the lowest vibration's kinetic energy is 94% Tb1.", "With so narrow a gap the electronic permittivity can be far off.", "The structure's symmetry forbids piezoelectricity.", "A comparison in PBEsol, with a U of 2.5 eV on Os, on the crystal relaxed again, gave no result. One of its runs stopped before its end. That relaxation, and any run in PBEsol with phonons or Berry phases, count in this record's times, but not in its values.", "The remaining notes are on the crystal's structure and ground state.", "The ground state's band edges weren't searched for again with spin–orbit coupling, so its gap with that may be too wide.", "Without a U, the gap in r²SCAN of a compound with moments on an open d shell can be several times too narrow."]}, "run_times": {"this_property": ["Our DFT code, r²SCAN finite-difference Γ-point phonons with their ground state (44 atoms, 48 k-points, spin-polarised): 78 min on 16 vCPUs (AMD EPYC).", "Our DFT code, r²SCAN single point with Berry-phase polarisation, 39 runs (44 atoms, 90 k-points, spin-polarised): 76 s to 8.4 min each on 16 vCPUs, summing to 2.1 h.", "Our DFT code, HSE06 single point (44 atoms, 18 k-points, spin-polarised): 21 min on 16 vCPUs (AMD EPYC).", "Our DFT code, HSE06 DFPT permittivity and Born charges with their ground state, unfinished (44 atoms, 18 k-points, spin-polarised): 10 h on 32 vCPUs (AMD EPYC).", "Our DFT code, PBEsol+U single point, 3 runs (44 atoms, spin-polarised): from 20 s (24 k-points) to 44 s (75 k-points) on 16 vCPUs (AMD EPYC), summing to 1.8 min.", "Our DFT code, PBEsol+U single point with band energies, 6 runs (44 atoms, spin-polarised): from 28 s (75 k-points, bands at 8 k-points) to 2.1 min (75 k-points, bands at 75 k-points) on 16 vCPUs (AMD EPYC), summing to 6.7 min.", "Our DFT code, PBEsol+U DFPT permittivity and Born charges with their ground state (44 atoms, 48 k-points, 288-point k-mesh for the field's response in a reduced basis, spin-polarised): 18 min on 32 vCPUs (Intel Xeon).", "Our DFT code, PBEsol+U relaxation (44 atoms, 24 k-points, spin-polarised, 6 steps): 94 s on 16 vCPUs (AMD EPYC).", "Our DFT code, PBEsol+U DFPT Γ-point phonons, permittivity and Born charges with their ground state, unfinished (44 atoms, 48 k-points, spin-polarised): 5.0 h on 16 vCPUs (AMD EPYC).", "Together these used 472 vCPU-hours."]}}